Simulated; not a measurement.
{"formula": "CaY2Ge4O12", "space_group": "Cmme", "property": "dielectric response", "method": {"name": "r²SCAN perturbation theory, at 0 K", "program": "dft", "known_error": "In our tests against measurements, in r²SCAN, electronic permittivities of main-group and closed-shell compounds were typically 4% too high (65 crystals), and static ones under 20 were 4% off (85, mostly measured at room temperature)."}, "notes": ["The indices and the reflectance, at normal incidence, hold well below the gap and above the vibrations, and the polarisability is by Clausius and Mossotti's relation. A single permittivity is a mean over directions, and the single index and the reflectance follow from the mean electronic permittivity. The principal indices are listed lowest first, and the birefringence is their spread.", "Tensors have x along a and y in the plane of a and b, and a Born tensor is that of the atom at its site's listed position, with a row for each direction of the field. An element's sites are numbered in the structure's order.", "The listed frequencies are harmonic, at Γ and transverse, with each degenerate set given once. Stability away from Γ wasn't calculated.", "The remaining notes are on the crystal's structure and ground state.", "The gap in r²SCAN is typically 20 to 30% too narrow, by our tests."], "values": {"static_permittivity": 12.2, "electronic_permittivity": 3.29, "ionic_permittivity": 8.91, "refractive_index": 1.81, "principal_refractive_indices": [1.809, 1.812, 1.823], "birefringence": 0.014, "reflectance_below_the_gap": 0.084, "electronic_polarisability_Å3_per_formula_unit": 26.3, "static_permittivity_tensor": [[10.3, 0, 0], [0, 12.7, 0], [0, 0, 13.6]], "electronic_permittivity_tensor": [[3.28, 0, 0], [0, 3.32, 0], [0, 0, 3.27]], "born_charges_e": [{"site": "Ca", "mean": 2.5, "tensor": [[2.73, 0, 0], [0, 2.1, 0.2], [0, 0.03, 2.68]]}, {"site": "Y1", "mean": 3.93, "tensor": [[3.9, 0, 0], [0, 4.03, 0], [0, 0, 3.87]]}, {"site": "Y2", "mean": 3.91, "tensor": [[3.15, 0, 0.4], [0, 4.14, 0], [0.18, 0, 4.43]]}, {"site": "Ge", "mean": 3.44, "tensor": [[3.63, 0.16, -0.21], [0.24, 3.53, -0.1], [0.27, 0.14, 3.14]]}, {"site": "O1", "mean": -1.9, "tensor": [[-3.03, 0, 0], [0, -1.3, 0.16], [0, 0.14, -1.38]]}, {"site": "O2", "mean": -1.97, "tensor": [[-1.45, 0, 0.38], [0, -2.82, 0], [0.33, 0, -1.64]]}, {"site": "O3", "mean": -1.98, "tensor": [[-1.92, 0.08, 0.21], [0.03, -1.96, -0.61], [0.18, -0.58, -2.07]]}, {"site": "O4", "mean": -2.1, "tensor": [[-1.92, -0.22, -0.73], [-0.12, -2.08, -0.09], [-0.74, -0.23, -2.31]]}], "infrared_active_frequencies_cm-1": [67, 90, 97, 115, 119, 122, 143, 157, 175, 177, 190, 194, 201, 203, 219, 221, 226, 234, 241, 252, 267, 283, 284, 287, 306, 318, 330, 334, 377, 386, 397, 409, 416, 429, 431, 495, 499, 501, 531, 715, 739, 777, 786, 810, 830, 837, 839], "permittivity_that_each_adds": [1.35, 0.08, 0.03, 0.35, 0.0, 1.0, 0.12, 0.24, 0.89, 0.28, 0.11, 0.16, 0.03, 0.0, 0.03, 0.32, 0.28, 0.21, 0.07, 0.02, 0.44, 0.28, 0.31, 0.01, 0.29, 0.01, 0.12, 0.02, 0.0, 0.37, 0.45, 0.03, 0.01, 0.01, 0.1, 0.0, 0.03, 0.01, 0.13, 0.18, 0.24, 0.26, 0.03, 0.0, 0.01, 0.01, 0.01], "other_optical_frequencies_cm-1": [77, 95, 106, 111, 116, 128, 140, 141, 146, 146, 152, 184, 196, 197, 201, 211, 221, 234, 248, 250, 254, 256, 267, 268, 270, 274, 279, 288, 302, 309, 319, 322, 324, 357, 369, 389, 397, 402, 410, 459, 470, 476, 496, 504, 511, 515, 516, 532, 700, 714, 716, 747, 772, 775, 794, 822, 827, 827, 828, 830, 837, 838, 848, 851], "highest_polar_longitudinal_frequency_cm-1": 890}, "structure": {"cell": {"a": 14.159, "b": 14.182, "c": 5.071}, "sites": [["Ca", "4c", 0, 0, 0], ["Y", "4a", 0.25, 0, 0], ["Y", "4e", 0.25, 0.25, 0], ["Ge", "16o", 0.1141, 0.1356, 0.4959], ["O", "8m", 0, 0.1304, 0.6478], ["O", "8n", 0.126, 0.25, 0.336], ["O", "16o", 0.1224, 0.0546, 0.2465], ["O", "16o", 0.1927, 0.1347, 0.7572]], "relaxed_in": "r²SCAN", "starting_structure": "a calculated one from the Materials Project"}, "ground_state": {"method": "r²SCAN", "program": "dft", "energy_above_hull_meV_per_atom": 14, "magnetic_order": "none"}, "notes_on_the_results": {"notes": ["Of the 8.91 that the ions add to the mean permittivity, 1.35 comes from the vibration at 67 cm⁻¹ (kinetic energy 57% Y, 20% Ca and 14% O), 1.00 from that at 122 cm⁻¹ (45% Ca, 35% O and 12% Ge) and 0.89 from that at 175 cm⁻¹ (70% O and 23% Y). The polar vibrations' mean frequency, weighted by what each adds and taken over inverse squares, is 131 cm⁻¹.", "The lowest optical vibration's kinetic energy is 57% Y, 20% Ca and 14% O, and the highest one's 91% O.", "The structure's symmetry forbids piezoelectricity."]}, "run_times": {"this_property": ["r²SCAN DFPT Γ-point phonons, permittivity and Born charges with their ground state (38 atoms, 24 k-points, further k-points of its own for the field's response): 3.4 min on 16 vCPUs (Intel Xeon)."]}}